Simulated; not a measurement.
{"material": "CaSi on CdZnTe₂(110)", "family": "semiconductors under one contact", "design": {"semiconductor": "CdZnTe2", "face": "(110)", "contact": "CaSi"}, "name": "CaSi on CdZnTe₂(110)", "semiconductor": "CdZnTe2", "semiconductor_face": "(110)", "contact": "CaSi", "contact_structure": "CrB type", "contact_space_group": "Cmcm", "spin": "none, so any magnetic order is left out", "terminating_element": null, "segregated_element": null, "method": "Periodic cells of alternating semiconductor and contact, each with two interfaces and its own orientation of the contact, which takes the strain. The learned potential PET-MAD chose each cell's endings and arrangement. Our DFT code then relaxed all but the semiconductor's middle in r²SCAN (PAW, 480 eV). A barrier joins r²SCAN's Fermi level to the bulk's HSE06 band edges through the electrostatic potential in that middle, with spin–orbit coupling in the valence edge. It and the interface energy are means of the cell's two interfaces. The interface energy is against the bulk semiconductor and the strained contact, whose strain energy is the learned potential's, at the chemical potentials given, which are in the middle of any range that is left free, and against the pure element for any added atoms. That with no reservoir has each cell at the potentials that favour it least, of those that the two crystals allow with the difference between the two mixed elements held as given. A relaxation has settled once its forces are under 0.12 eV/Å and the next step promises under 0.03 eV, or once they are under 0.35 eV/Å and two steps have gained under 0.03 eV.", "check_against_measurements": {"summary": "The calculated electron barriers were compared with 84 published values, for cleanly laid metals and a few silicides on 16 semiconductors, and their difference between two semiconductors under one contact was 0.42 eV off (root mean square), or 0.38 eV without two partly finished cases. Diamond, SiC, GaN and ZnO were then set aside, as their barriers had been 0.6 to 1.2 eV off in separate checks of changing the contact, and on the other eleven it was 0.30 eV off, against 0.58 eV for predicting none, with barriers that were 0.16 eV too low on average, and nearly 0.4 eV on ZnS, ZnTe and CdTe. The difference between two contacts on one III–V crystal was worse than predicting none, and so was that between two nitrides or other such compounds on Si or Ge. On Ge, counting a later comparison, six of the seven contacts that were calculated under 0.35 eV measure 0.49 to 0.60. The ordered alloys, InAs, GaSb, AlSb, AlP, BP, BAs, BeTe, CdSe, the polar faces of CdS, compound contacts on any of these but Si and Ge, hole barriers, interface energies and the effect of changing the face are unchecked.", "properties": {"electron barrier": {"bar": "missed, with an error in a change of 0.42 eV, against a bar of 0.40 and 1.50 for predicting no change, once two partly finished cases are counted", "least_change_taken_as_resolved": "0.45 eV"}}, "failed": {"a barrier's change between two contacts on one III–V crystal": "an error in a change of 0.22 eV, against a bar of 0.40 and 0.17 for predicting no change", "a barrier's change between two nitrides or other such compounds on Si or Ge": "an error in a change of 0.36 eV, against a bar of 0.40 and 0.26 for predicting no change"}}, "notes": ["every interface is clean and at 0 K; the search lets the outer 3 to 4 Å of each crystal mix, which for a reactive metal can take up most or all of the contact, as that may be only 11 Å thick", "the search is short and can miss the lowest arrangement, and the barriers have no image lowering or band bending", "the k-mesh is shifted to leave out the zone's centre, so states at a band's very edge aren't sampled; a negative barrier means that the Fermi level lies in the band, and its size is rough", "VASP supplied the band edges' small steps from the k-mesh to the true extrema, and the spin–orbit shift", "the two mixed elements' chemical potentials differ as the energies of formation of CdTe and ZnTe do, or as nearly as the contact allows", "CdZnTe₂ is an ordered crystal, which stands for the alloy with equal parts", "a parent compound's calculated gap is 0.2 to 0.4 eV too narrow, so this crystal's is probably narrower than the real alloy's"], "caution": "Some of these results are doubtful; see the notes after them.", "electron_barrier_eV": 0.17, "hole_barrier_eV": 1.31, "hse06_band_gap_eV": 1.48, "interface_energy_J_per_m2": -0.81, "interface_energy_with_no_reservoir_J_per_m2": -0.14, "values_are": "means over the cells", "cells_without_a_result": 0, "barrier_standard_error_eV": 0.23, "barrier_standard_error_is": "from the difference between a cell's two interfaces", "chemical_potentials_against_the_elements_eV": {"Cd": -0.56, "Zn": -0.56, "Te": -0.56, "Ca": -0.61, "Si": -0.61}, "cells": [{"contact_face": "(110)", "contact_strains_percent": [-0.1, -5.6], "area_angstrom2": 85.5, "formula": "Ca33Cd18Si24Te41Zn17", "electron_barrier_eV": 0.33, "hole_barrier_eV": 1.15, "interface_energy_J_per_m2": -0.99, "rough_electron_barriers_at_the_semiconductors_upper_and_lower_faces_from_the_field_in_its_middle_eV": [0.79, -0.12], "k_mesh": [4, 2, 1], "largest_force_eV_per_angstrom": 0.107, "relaxation_settled": true, "thickest_mixed_layer_angstrom": 3.3, "contact_atoms": 57, "contact_atoms_over_3.6_angstrom_from_the_semiconductors": 37, "structure_from_the_learned_potential": {"lattice_angstrom": [[4.468, 6.376, 0.0], [-8.936, 6.376, 0.0], [-3.134, 1.786, 45.126]], "species": ["Si", "Si", "Si", "Si", "Si", "Si", "Si", "Si", "Ca", "Ca", "Ca", "Ca", "Zn", "Ca", "Te", "Te", "Ca", "Te", "Te", "Ca", "Ca", "Zn", "Te", "Te", "Cd", "Te", "Cd", "Cd", "Te", "Zn", "Te", "Zn", "Te", "Zn", "Te", "Te", "Cd", "Te", "Cd", "Te", "Cd", "Zn", "Te", "Zn", "Te", "Zn", "Te", "Te", "Cd", "Te", "Cd", "Te", "Cd", "Zn", "Te", "Zn", "Te", "Zn", "Te", "Te", "Cd", "Te", "Cd", "Te", "Cd", "Zn", "Te", "Zn", "Te", "Zn", "Te", "Te", "Cd", "Te", "Cd", "Te", "Cd", "Zn", "Zn", "Te", "Zn", "Te", "Te", "Cd", "Cd", "Te", "Cd", "Ca", "Ca", "Te", "Te", "Te", "Te", "Ca", "Ca", "Te", "Ca", "Ca", "Ca", "Ca", "Ca", "Si", "Si", "Si", "Si", "Si", "Si", "Si", "Si", "Ca", "Ca", "Ca", "Ca", "Ca", "Ca", "Ca", "Ca", "Si", "Si", "Si", "Si", "Si", "Si", "Si", "Si", "Ca", "Ca", "Ca", "Ca", "Ca", "Ca", "Ca", "Ca"], "cartesian_positions_angstrom": [[-5.062, 6.718, -18.039], [1.646, 6.701, -17.943], [-2.768, 9.923, -18.0], [-0.626, 3.547, -17.855], [1.625, 4.327, -17.495], [-2.84, 7.537, -17.525], [-4.99, 4.337, -17.405], [-0.597, 1.178, -17.302], [-0.788, 6.014, -16.091], [-4.982, 9.156, -16.125], [-7.241, 5.922, -16.086], [-2.902, 2.562, -15.967], [-4.092, 6.137, -15.682], [0.539, 3.092, -14.979], [1.499, 5.949, -14.1], [-3.662, 10.564, -13.788], [-5.108, 4.387, -13.239], [-1.916, 3.512, -13.116], [-6.818, 7.961, -12.822], [-3.792, 7.644, -12.793], [3.862, 6.62, -12.347], [-0.276, 5.533, -12.239], [-0.969, 8.05, -11.996], [-4.453, 5.329, -10.229], [-6.626, 9.318, -10.22], [-4.487, 11.173, -9.943], [-2.077, 9.705, -9.91], [-2.393, 3.45, -9.964], [0.126, 4.701, -9.816], [-4.479, 6.462, -7.747], [-2.193, 7.855, -7.805], [-8.969, 6.331, -7.788], [-6.743, 7.813, -7.847], [0.03, 6.399, -7.75], [2.213, 7.876, -7.932], [-4.468, 4.912, -5.585], [-2.234, 9.564, -5.585], [-4.468, 11.288, -5.585], [2.234, 3.188, -5.585], [0.0, 4.912, -5.585], [-2.234, 3.188, -5.585], [-4.468, 6.376, -3.351], [-2.234, 7.841, -3.351], [-8.936, 6.376, -3.351], [-6.702, 7.841, -3.351], [0.0, 6.376, -3.351], [2.234, 7.841, -3.351], [-4.468, 4.912, -1.117], [-2.234, 9.564, -1.117], [-4.468, 11.288, -1.117], [2.234, 3.188, -1.117], [0.0, 4.912, -1.117], [-2.234, 3.188, -1.117], [-4.468, 6.376, 1.117], [-2.234, 7.841, 1.117], [-8.936, 6.376, 1.117], [-6.702, 7.841, 1.117], [0.0, 6.376, 1.117], [2.234, 7.841, 1.117], [-4.468, 4.912, 3.351], [-2.234, 9.564, 3.351], [-4.468, 11.288, 3.351], [2.234, 3.188, 3.351], [0.0, 4.912, 3.351], [-2.234, 3.188, 3.351], [-4.468, 6.376, 5.585], [-2.234, 7.841, 5.585], [-8.936, 6.376, 5.585], [-6.702, 7.841, 5.585], [0.0, 6.376, 5.585], [2.234, 7.841, 5.585], [-4.432, 4.955, 7.84], [-2.183, 9.631, 7.747], [-4.538, 11.208, 7.743], [2.219, 2.965, 7.955], [0.044, 4.817, 7.746], [-2.247, 3.17, 7.826], [-0.076, 6.426, 9.77], [4.154, 6.144, 9.988], [-2.227, 8.014, 10.056], [-4.271, 6.23, 10.179], [-2.302, 1.567, 10.222], [-6.754, 7.652, 10.368], [2.702, 3.913, 11.421], [-3.671, 11.163, 11.99], [0.134, 4.94, 12.056], [-3.488, 5.114, 12.376], [-0.421, 8.152, 12.491], [-0.34, 1.929, 12.751], [-6.138, 4.314, 13.788], [3.83, 5.705, 14.7], [-2.966, 2.631, 14.7], [-2.199, 6.646, 14.765], [-4.028, 9.052, 15.102], [0.771, 5.625, 15.069], [-7.12, 8.88, 15.194], [-6.895, 5.856, 16.358], [-0.828, 1.773, 16.556], [-0.86, 8.326, 17.119], [-3.102, 5.038, 17.237], [3.112, 4.563, 17.479], [-3.205, 9.838, 18.352], [1.159, 6.534, 18.516], [-5.35, 6.678, 18.613], [-1.093, 3.42, 18.858], [-5.453, 4.277, 19.019], [-3.163, 7.513, 19.092], [-1.128, 0.993, 19.3], [1.06, 4.256, 19.396], [-3.387, 2.634, 20.48], [-7.739, 5.896, 20.338], [-1.134, 5.882, 20.524], [-5.553, 9.024, 20.455], [2.11, 5.934, 21.633], [-2.313, 9.18, 21.51], [-0.15, 2.756, 21.676], [-4.544, 5.974, 21.531], [-4.572, 10.749, 22.831], [-0.167, 7.566, 22.908], [-6.819, 7.556, 22.857], [-2.419, 4.379, 22.947], [-6.829, 5.191, 23.394], [-2.431, 2.009, 23.49], [-4.601, 8.388, 23.402], [-0.196, 5.205, 23.484], [-4.69, 3.606, 24.794], [-0.19, 0.411, 24.714], [-2.449, 6.81, 24.767], [2.053, 3.624, 24.707], [0.784, 6.909, 25.885], [-3.645, 10.086, 25.832], [-1.476, 3.715, 25.886], [-5.894, 6.895, 25.843]]}, "structure_relaxed_in_r2scan": {"lattice_angstrom": [[4.468, 6.376, 0.0], [-8.936, 6.376, 0.0], [-3.216, 1.84, 45.188]], "species": ["Si", "Si", "Si", "Si", "Si", "Si", "Si", "Si", "Ca", "Ca", "Ca", "Ca", "Zn", "Ca", "Te", "Te", "Ca", "Te", "Te", "Ca", "Ca", "Zn", "Te", "Te", "Cd", "Te", "Cd", "Cd", "Te", "Zn", "Te", "Zn", "Te", "Zn", "Te", "Te", "Cd", "Te", "Cd", "Te", "Cd", "Zn", "Te", "Zn", "Te", "Zn", "Te", "Te", "Cd", "Te", "Cd", "Te", "Cd", "Zn", "Te", "Zn", "Te", "Zn", "Te", "Te", "Cd", "Te", "Cd", "Te", "Cd", "Zn", "Te", "Zn", "Te", "Zn", "Te", "Te", "Cd", "Te", "Cd", "Te", "Cd", "Zn", "Zn", "Te", "Zn", "Te", "Te", "Cd", "Cd", "Te", "Cd", "Ca", "Ca", "Te", "Te", "Te", "Te", "Ca", "Ca", "Te", "Ca", "Ca", "Ca", "Ca", "Ca", "Si", "Si", "Si", "Si", "Si", "Si", "Si", "Si", "Ca", "Ca", "Ca", "Ca", "Ca", "Ca", "Ca", "Ca", "Si", "Si", "Si", "Si", "Si", "Si", "Si", "Si", "Ca", "Ca", "Ca", "Ca", "Ca", "Ca", "Ca", "Ca"], "cartesian_positions_angstrom": [[-4.993, 6.668, -18.096], [1.724, 6.648, -17.958], [-2.685, 9.881, -18.044], [-0.552, 3.502, -17.875], [1.703, 4.27, -17.526], [-2.773, 7.495, -17.596], [-4.897, 4.28, -17.457], [-0.534, 1.139, -17.344], [-0.773, 5.992, -16.172], [-4.919, 9.144, -16.219], [-7.207, 5.902, -16.178], [-2.865, 2.542, -16.006], [-4.137, 6.175, -15.72], [0.592, 3.08, -14.959], [1.44, 5.961, -14.103], [-3.668, 10.609, -13.853], [-5.105, 4.383, -13.285], [-1.934, 3.493, -13.124], [-6.857, 7.972, -12.686], [-3.858, 7.714, -12.882], [3.841, 6.584, -12.389], [-0.316, 5.538, -12.235], [-1.042, 8.052, -12.0], [-4.478, 5.315, -10.223], [-6.67, 9.345, -10.182], [-4.513, 11.179, -9.934], [-2.104, 9.705, -9.938], [-2.425, 3.437, -10.012], [0.075, 4.712, -9.794], [-4.487, 6.448, -7.759], [-2.214, 7.865, -7.803], [-8.988, 6.332, -7.794], [-6.752, 7.807, -7.821], [0.01, 6.41, -7.758], [2.199, 7.887, -7.936], [-4.468, 4.912, -5.585], [-2.234, 9.564, -5.585], [-4.468, 11.288, -5.585], [2.234, 3.188, -5.585], [0.0, 4.912, -5.585], [-2.234, 3.188, -5.585], [-4.468, 6.376, -3.351], [-2.234, 7.841, -3.351], [-8.936, 6.376, -3.351], [-6.702, 7.841, -3.351], [0.0, 6.376, -3.351], [2.234, 7.841, -3.351], [-4.468, 4.912, -1.117], [-2.234, 9.564, -1.117], [-4.468, 11.288, -1.117], [2.234, 3.188, -1.117], [0.0, 4.912, -1.117], [-2.234, 3.188, -1.117], [-4.468, 6.376, 1.117], [-2.234, 7.841, 1.117], [-8.936, 6.376, 1.117], [-6.702, 7.841, 1.117], [0.0, 6.376, 1.117], [2.234, 7.841, 1.117], [-4.468, 4.912, 3.351], [-2.234, 9.564, 3.351], [-4.468, 11.288, 3.351], [2.234, 3.188, 3.351], [0.0, 4.912, 3.351], [-2.234, 3.188, 3.351], [-4.468, 6.376, 5.585], [-2.234, 7.841, 5.585], [-8.936, 6.376, 5.585], [-6.702, 7.841, 5.585], [0.0, 6.376, 5.585], [2.234, 7.841, 5.585], [-4.41, 4.922, 7.778], [-2.205, 9.644, 7.774], [-4.461, 11.337, 7.804], [2.359, 3.121, 7.883], [0.062, 4.807, 7.706], [-2.228, 3.159, 7.862], [-0.024, 6.342, 9.796], [4.41, 6.328, 10.1], [-2.176, 7.949, 10.016], [-4.276, 6.261, 10.086], [-2.325, 1.565, 10.198], [-6.629, 7.696, 10.013], [2.893, 3.235, 12.057], [-3.901, 11.266, 12.09], [0.178, 4.849, 12.038], [-3.391, 5.097, 12.26], [-0.426, 8.187, 12.488], [-0.398, 1.813, 12.718], [-6.117, 4.395, 13.773], [3.787, 5.719, 14.85], [-3.007, 2.591, 14.768], [-2.237, 6.656, 14.783], [-4.128, 9.081, 14.577], [0.727, 5.582, 14.994], [-7.189, 8.844, 15.246], [-6.908, 5.807, 16.342], [-0.858, 1.758, 16.602], [-0.912, 8.313, 17.082], [-3.13, 5.005, 17.214], [3.08, 4.378, 17.434], [-3.227, 9.822, 18.442], [1.184, 6.532, 18.559], [-5.365, 6.658, 18.642], [-1.095, 3.44, 18.897], [-5.49, 4.266, 19.059], [-3.189, 7.502, 19.132], [-1.157, 1.035, 19.364], [1.056, 4.277, 19.45], [-3.421, 2.652, 20.489], [-7.771, 5.897, 20.344], [-1.147, 5.91, 20.525], [-5.569, 9.027, 20.474], [2.108, 5.949, 21.67], [-2.328, 9.177, 21.535], [-0.156, 2.754, 21.704], [-4.552, 5.975, 21.547], [-4.587, 10.756, 22.87], [-0.184, 7.58, 22.937], [-6.837, 7.562, 22.893], [-2.44, 4.397, 22.958], [-6.846, 5.197, 23.419], [-2.454, 2.034, 23.514], [-4.62, 8.395, 23.424], [-0.226, 5.22, 23.498], [-4.72, 3.624, 24.824], [-0.223, 0.43, 24.734], [-2.474, 6.834, 24.802], [2.023, 3.651, 24.717], [0.785, 6.917, 25.926], [-3.642, 10.087, 25.881], [-1.49, 3.72, 25.925], [-5.895, 6.89, 25.877]]}}, {"contact_face": "(021)", "contact_strains_percent": [-1.7, -3.7], "area_angstrom2": 114.0, "formula": "Ca41Cd24Si32Te51Zn24", "electron_barrier_eV": 0.0, "hole_barrier_eV": 1.47, "interface_energy_J_per_m2": -0.62, "rough_electron_barriers_at_the_semiconductors_upper_and_lower_faces_from_the_field_in_its_middle_eV": [0.06, -0.06], "k_mesh": [4, 2, 1], "largest_force_eV_per_angstrom": 0.104, "relaxation_settled": true, "thickest_mixed_layer_angstrom": 4.7, "contact_atoms": 73, "contact_atoms_over_3.6_angstrom_from_the_semiconductors": 36, "structure_from_the_learned_potential": {"lattice_angstrom": [[8.936, 0.0, 0.0], [0.0, 12.753, 0.0], [-3.429, 1.951, 43.663]], "species": ["Ca", "Ca", "Ca", "Ca", "Si", "Si", "Si", "Si", "Si", "Si", "Si", "Si", "Zn", "Zn", "Ca", "Ca", "Ca", "Ca", "Ca", "Ca", "Te", "Ca", "Te", "Te", "Te", "Ca", "Te", "Te", "Cd", "Te", "Cd", "Te", "Cd", "Cd", "Zn", "Te", "Zn", "Te", "Zn", "Te", "Zn", "Te", "Te", "Cd", "Te", "Cd", "Te", "Cd", "Te", "Cd", "Zn", "Te", "Zn", "Te", "Zn", "Te", "Zn", "Te", "Te", "Cd", "Te", "Cd", "Te", "Cd", "Te", "Cd", "Zn", "Te", "Zn", "Te", "Zn", "Te", "Zn", "Te", "Te", "Cd", "Te", "Cd", "Te", "Cd", "Te", "Cd", "Zn", "Te", "Zn", "Te", "Zn", "Te", "Zn", "Te", "Te", "Cd", "Te", "Cd", "Te", "Cd", "Te", "Cd", "Zn", "Zn", "Zn", "Te", "Te", "Te", "Te", "Cd", "Cd", "Zn", "Te", "Te", "Ca", "Te", "Ca", "Ca", "Zn", "Te", "Te", "Te", "Te", "Cd", "Ca", "Cd", "Ca", "Ca", "Ca", "Ca", "Ca", "Zn", "Si", "Si", "Si", "Si", "Si", "Si", "Si", "Si", "Ca", "Ca", "Ca", "Ca", "Ca", "Ca", "Ca", "Ca", "Si", "Si", "Si", "Si", "Si", "Si", "Si", "Si", "Ca", "Ca", "Ca", "Ca", "Ca", "Ca", "Ca", "Ca", "Si", "Si", "Si", "Si", "Si", "Si", "Si", "Si", "Ca", "Ca", "Ca", "Ca"], "cartesian_positions_angstrom": [[1.441, 1.691, -17.668], [8.097, 8.085, -17.646], [3.652, 8.06, -17.627], [5.906, 1.671, -17.658], [3.733, 3.361, -16.569], [8.066, 3.391, -16.568], [1.393, 9.771, -16.506], [5.884, 9.768, -16.469], [3.733, 5.595, -15.702], [8.003, 5.626, -15.691], [1.447, 12.035, -15.661], [5.996, 11.996, -15.45], [5.888, 4.08, -15.289], [8.145, 10.387, -15.117], [8.337, 1.137, -14.654], [1.225, 7.408, -14.557], [5.85, 7.37, -14.556], [3.703, 1.145, -14.534], [3.574, 10.346, -14.392], [8.285, 4.551, -12.912], [7.924, 8.88, -12.878], [3.647, 4.763, -12.805], [6.068, 2.392, -12.774], [1.584, 2.445, -12.712], [3.377, 7.95, -12.462], [6.773, 11.753, -12.334], [4.571, 11.399, -10.206], [0.159, 11.433, -10.151], [2.362, 9.546, -10.239], [8.849, 5.057, -9.979], [2.041, 3.182, -9.905], [4.342, 4.866, -9.856], [6.629, 3.3, -9.82], [6.885, 9.768, -9.686], [0.084, -0.065, -7.817], [6.616, 7.807, -7.804], [-0.037, 6.445, -7.723], [6.771, 1.4, -7.825], [4.528, -0.035, -7.832], [2.162, 7.939, -7.906], [4.314, 6.412, -7.737], [2.28, 1.413, -7.806], [0.0, 11.288, -5.585], [6.702, 9.564, -5.585], [0.0, 4.912, -5.585], [6.702, 3.188, -5.585], [4.468, 11.288, -5.585], [2.234, 9.564, -5.585], [4.468, 4.912, -5.585], [2.234, 3.188, -5.585], [0.0, 0.0, -3.351], [6.702, 7.841, -3.351], [0.0, 6.376, -3.351], [6.702, 1.464, -3.351], [4.468, 0.0, -3.351], [2.234, 7.841, -3.351], [4.468, 6.376, -3.351], [2.234, 1.464, -3.351], [0.0, 11.288, -1.117], [6.702, 9.564, -1.117], [0.0, 4.912, -1.117], [6.702, 3.188, -1.117], [4.468, 11.288, -1.117], [2.234, 9.564, -1.117], [4.468, 4.912, -1.117], [2.234, 3.188, -1.117], [0.0, 0.0, 1.117], [6.702, 7.841, 1.117], [0.0, 6.376, 1.117], [6.702, 1.464, 1.117], [4.468, 0.0, 1.117], [2.234, 7.841, 1.117], [4.468, 6.376, 1.117], [2.234, 1.464, 1.117], [0.0, 11.288, 3.351], [6.702, 9.564, 3.351], [0.0, 4.912, 3.351], [6.702, 3.188, 3.351], [4.468, 11.288, 3.351], [2.234, 9.564, 3.351], [4.468, 4.912, 3.351], [2.234, 3.188, 3.351], [0.0, 0.0, 5.585], [6.702, 7.841, 5.585], [0.0, 6.376, 5.585], [6.702, 1.464, 5.585], [4.468, 0.0, 5.585], [2.234, 7.841, 5.585], [4.468, 6.376, 5.585], [2.234, 1.464, 5.585], [0.007, 11.263, 7.794], [6.702, 9.528, 7.828], [-0.029, 4.844, 7.755], [6.658, 3.14, 7.827], [4.465, 11.265, 7.801], [2.238, 9.529, 7.81], [4.491, 4.907, 7.832], [2.271, 3.203, 7.792], [0.087, 6.4, 9.823], [4.442, 12.704, 9.977], [0.078, 12.663, 9.985], [2.224, 7.905, 10.082], [6.735, 1.501, 10.132], [6.723, 7.883, 10.148], [2.261, 1.619, 10.164], [4.417, 5.982, 10.497], [6.431, 9.966, 12.044], [2.538, 4.914, 12.241], [4.309, 11.613, 12.394], [8.868, 5.068, 12.304], [0.276, 8.294, 12.379], [0.01, 11.459, 12.396], [0.034, 1.896, 12.461], [4.616, 2.007, 12.473], [4.766, 5.383, 13.111], [2.597, 8.238, 14.305], [6.996, 8.65, 14.582], [6.846, 2.016, 14.651], [2.359, 1.76, 14.708], [6.76, 5.456, 14.706], [2.313, 11.264, 14.846], [2.68, 5.333, 14.917], [6.886, 11.728, 15.342], [4.743, 7.445, 16.328], [0.299, 7.41, 16.335], [0.196, 3.347, 16.35], [4.664, 3.351, 16.346], [2.446, 0.496, 17.134], [4.492, 11.578, 17.377], [0.368, 11.586, 17.388], [6.978, 5.25, 17.423], [2.422, 5.173, 17.542], [4.632, 1.023, 18.33], [0.271, 1.029, 18.337], [6.958, 7.482, 18.394], [2.482, 7.426, 18.404], [6.926, 2.734, 19.393], [0.256, 9.174, 19.467], [4.684, 9.171, 19.467], [2.457, 2.76, 19.473], [2.452, 11.943, 19.633], [6.912, 12.022, 19.285], [4.726, 5.684, 19.501], [0.214, 5.682, 19.535], [2.465, 7.295, 20.814], [6.932, 7.314, 20.806], [4.685, 0.936, 20.753], [0.226, 0.93, 20.754], [2.465, 9.598, 21.545], [6.936, 9.621, 21.514], [4.715, 3.234, 21.49], [0.219, 3.223, 21.502], [2.468, 4.896, 22.656], [6.938, 4.913, 22.687], [4.702, 11.296, 22.691], [0.218, 11.296, 22.701], [2.463, 1.459, 22.786], [6.927, 1.446, 22.749], [4.704, 7.845, 22.798], [0.219, 7.844, 22.804], [2.458, 9.554, 23.965], [6.921, 9.509, 23.977], [4.706, 3.142, 23.932], [0.23, 3.121, 23.943], [2.456, 11.842, 24.746], [6.929, 11.8, 24.729], [4.693, 5.43, 24.688], [0.253, 5.408, 24.685], [2.456, 7.16, 25.757], [6.937, 7.051, 26.068], [4.71, 0.782, 25.884], [0.234, 0.742, 25.951]]}, "structure_relaxed_in_r2scan": {"lattice_angstrom": [[8.936, 0.0, 0.0], [0.0, 12.753, 0.0], [-3.426, 1.991, 43.655]], "species": ["Ca", "Ca", "Ca", "Ca", "Si", "Si", "Si", "Si", "Si", "Si", "Si", "Si", "Zn", "Zn", "Ca", "Ca", "Ca", "Ca", "Ca", "Ca", "Te", "Ca", "Te", "Te", "Te", "Ca", "Te", "Te", "Cd", "Te", "Cd", "Te", "Cd", "Cd", "Zn", "Te", "Zn", "Te", "Zn", "Te", "Zn", "Te", "Te", "Cd", "Te", "Cd", "Te", "Cd", "Te", "Cd", "Zn", "Te", "Zn", "Te", "Zn", "Te", "Zn", "Te", "Te", "Cd", "Te", "Cd", "Te", "Cd", "Te", "Cd", "Zn", "Te", "Zn", "Te", "Zn", "Te", "Zn", "Te", "Te", "Cd", "Te", "Cd", "Te", "Cd", "Te", "Cd", "Zn", "Te", "Zn", "Te", "Zn", "Te", "Zn", "Te", "Te", "Cd", "Te", "Cd", "Te", "Cd", "Te", "Cd", "Zn", "Zn", "Zn", "Te", "Te", "Te", "Te", "Cd", "Cd", "Zn", "Te", "Te", "Ca", "Te", "Ca", "Ca", "Zn", "Te", "Te", "Te", "Te", "Cd", "Ca", "Cd", "Ca", "Ca", "Ca", "Ca", "Ca", "Zn", "Si", "Si", "Si", "Si", "Si", "Si", "Si", "Si", "Ca", "Ca", "Ca", "Ca", "Ca", "Ca", "Ca", "Ca", "Si", "Si", "Si", "Si", "Si", "Si", "Si", "Si", "Ca", "Ca", "Ca", "Ca", "Ca", "Ca", "Ca", "Ca", "Si", "Si", "Si", "Si", "Si", "Si", "Si", "Si", "Ca", "Ca", "Ca", "Ca"], "cartesian_positions_angstrom": [[1.448, 1.693, -17.658], [8.09, 8.089, -17.632], [3.629, 8.065, -17.607], [5.9, 1.678, -17.622], [3.72, 3.386, -16.53], [8.077, 3.396, -16.55], [1.361, 9.798, -16.474], [5.864, 9.765, -16.463], [3.7, 5.649, -15.69], [7.993, 5.641, -15.678], [1.483, 12.085, -15.666], [6.013, 11.99, -15.404], [5.884, 4.098, -15.29], [8.098, 10.349, -15.125], [8.363, 1.128, -14.671], [1.197, 7.451, -14.602], [5.843, 7.366, -14.585], [3.72, 1.134, -14.548], [3.562, 10.353, -14.415], [8.316, 4.541, -12.945], [7.856, 8.851, -12.805], [3.653, 4.755, -12.845], [6.113, 2.364, -12.736], [1.613, 2.418, -12.679], [3.339, 7.942, -12.463], [6.762, 11.777, -12.37], [4.602, 11.346, -10.169], [0.175, 11.413, -10.132], [2.366, 9.533, -10.288], [8.829, 5.029, -9.95], [2.04, 3.186, -9.94], [4.34, 4.862, -9.855], [6.617, 3.266, -9.893], [6.92, 9.651, -9.883], [0.092, -0.062, -7.844], [6.625, 7.835, -7.82], [-0.04, 6.452, -7.743], [6.778, 1.412, -7.815], [4.548, -0.043, -7.869], [2.165, 7.943, -7.894], [4.32, 6.421, -7.766], [2.294, 1.418, -7.802], [0.0, 11.288, -5.585], [6.702, 9.564, -5.585], [0.0, 4.912, -5.585], [6.702, 3.188, -5.585], [4.468, 11.288, -5.585], [2.234, 9.564, -5.585], [4.468, 4.912, -5.585], [2.234, 3.188, -5.585], [0.0, 0.0, -3.351], [6.702, 7.841, -3.351], [0.0, 6.376, -3.351], [6.702, 1.464, -3.351], [4.468, 0.0, -3.351], [2.234, 7.841, -3.351], [4.468, 6.376, -3.351], [2.234, 1.464, -3.351], [0.0, 11.288, -1.117], [6.702, 9.564, -1.117], [0.0, 4.912, -1.117], [6.702, 3.188, -1.117], [4.468, 11.288, -1.117], [2.234, 9.564, -1.117], [4.468, 4.912, -1.117], [2.234, 3.188, -1.117], [0.0, 0.0, 1.117], [6.702, 7.841, 1.117], [0.0, 6.376, 1.117], [6.702, 1.464, 1.117], [4.468, 0.0, 1.117], [2.234, 7.841, 1.117], [4.468, 6.376, 1.117], [2.234, 1.464, 1.117], [0.0, 11.288, 3.351], [6.702, 9.564, 3.351], [0.0, 4.912, 3.351], [6.702, 3.188, 3.351], [4.468, 11.288, 3.351], [2.234, 9.564, 3.351], [4.468, 4.912, 3.351], [2.234, 3.188, 3.351], [0.0, 0.0, 5.585], [6.702, 7.841, 5.585], [0.0, 6.376, 5.585], [6.702, 1.464, 5.585], [4.468, 0.0, 5.585], [2.234, 7.841, 5.585], [4.468, 6.376, 5.585], [2.234, 1.464, 5.585], [0.009, 11.273, 7.773], [6.7, 9.547, 7.847], [-0.038, 4.852, 7.735], [6.642, 3.152, 7.85], [4.457, 11.271, 7.782], [2.229, 9.529, 7.848], [4.488, 4.928, 7.816], [2.274, 3.228, 7.804], [0.055, 6.421, 9.814], [4.434, 12.704, 9.974], [0.068, 12.666, 9.976], [2.221, 7.884, 10.07], [6.718, 1.492, 10.124], [6.727, 7.929, 10.133], [2.254, 1.619, 10.138], [4.44, 5.991, 10.564], [6.44, 9.99, 12.108], [2.469, 4.801, 12.361], [4.267, 11.605, 12.355], [8.8, 5.052, 12.211], [0.288, 8.282, 12.399], [0.023, 11.456, 12.354], [0.048, 1.899, 12.485], [4.583, 2.023, 12.504], [4.698, 5.393, 13.143], [2.608, 8.216, 14.311], [7.022, 8.682, 14.605], [6.836, 2.011, 14.626], [2.345, 1.725, 14.711], [6.769, 5.402, 14.673], [2.312, 11.229, 14.89], [2.676, 5.274, 14.944], [6.895, 11.731, 15.47], [4.755, 7.401, 16.336], [0.305, 7.333, 16.343], [0.188, 3.305, 16.391], [4.664, 3.302, 16.381], [2.44, 0.456, 17.138], [4.481, 11.576, 17.416], [0.373, 11.58, 17.426], [6.974, 5.211, 17.393], [2.428, 5.144, 17.516], [4.628, 1.017, 18.359], [0.269, 1.024, 18.368], [6.956, 7.443, 18.382], [2.485, 7.403, 18.394], [6.927, 2.743, 19.404], [0.251, 9.152, 19.441], [4.681, 9.148, 19.442], [2.452, 2.763, 19.48], [2.447, 11.936, 19.678], [6.915, 11.996, 19.349], [4.72, 5.672, 19.487], [0.221, 5.675, 19.526], [2.466, 7.294, 20.814], [6.934, 7.313, 20.799], [4.691, 0.942, 20.755], [0.218, 0.934, 20.76], [2.458, 9.592, 21.548], [6.926, 9.621, 21.502], [4.704, 3.241, 21.487], [0.218, 3.228, 21.501], [2.463, 4.912, 22.65], [6.937, 4.927, 22.678], [4.703, 11.297, 22.7], [0.206, 11.297, 22.71], [2.46, 1.475, 22.794], [6.927, 1.466, 22.766], [4.704, 7.858, 22.785], [0.213, 7.86, 22.792], [2.452, 9.591, 23.962], [6.914, 9.537, 23.98], [4.702, 3.182, 23.943], [0.235, 3.164, 23.955], [2.451, 11.867, 24.746], [6.922, 11.818, 24.751], [4.692, 5.459, 24.701], [0.249, 5.439, 24.712], [2.454, 7.209, 25.738], [6.931, 7.111, 26.037], [4.706, 0.832, 25.878], [0.229, 0.786, 25.934]]}}], "notes_on_the_results": {"notes": ["in cell 1 the two interfaces together are rich in the semiconductor's anions, as the search could choose among a face's endings and add atoms; a real contact with fewer to draw on could have another barrier", "at electron barriers under 0.16 eV the Fermi level is inside r²SCAN's own conduction band, whose electrons may hold the barrier up", "in all of its cells the two crystals have mixed, so the interface isn't abrupt: the barrier there is that of the mixed layer found, and not of the contact's own crystal and face, and the interface energy includes the heat of that reaction, as far as this thin cell and short search let it go", "the search could add or remove atoms at the chemical potentials given, as if from a reservoir, and the interface energy includes what that gained; had the two crystals been their only source, with pure elements left over or the alloy's proportions shifted, the same cells would give −0.14 J/m², or less if those elements reacted in turn"]}, "run_times": ["structure search with the learned potential PET-MAD, 2 runs (133 to 172 atoms): 807 to 1,455 s each on 16 vCPUs (AMD EPYC).", "r²SCAN relaxation in our DFT code (133 atoms): 564 s on 16 vCPUs (Intel Xeon).", "r²SCAN single point in our DFT code (133 atoms): 1,085 s on 16 vCPUs (AMD EPYC).", "r²SCAN relaxation in our DFT code (172 atoms): 162 s on 60 vCPUs (AMD EPYC).", "r²SCAN single point in our DFT code (172 atoms): 167 s on 60 vCPUs (Intel Xeon)."]}